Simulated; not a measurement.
{"formula": "Ba3Np2N6", "space_group": "I4/mmm", "property": "band gap", "method": {"name": "HSE06, without phonons or spin–orbit coupling", "program": "dft", "known_error": "We have no test on such magnets, and in our tests on four magnetic dioxides of actinides HSE06 missed the measured gap by 0.3 eV on average."}, "notes": ["The least direct gap is taken within one spin.", "Whether the gap is direct is judged in the zone of the magnetic cell, which is twice as large as the crystal's primitive cell and folds its bands.", "HSE06 with spin–orbit coupling isn't set up here for magnets.", "Spin–orbit coupling, which is left out, splits a partly filled f shell, and may change this gap markedly.", "The remaining notes are on the crystal's structure and ground state.", "A partly filled 5f shell has several states in r²SCAN, and a calculation can end in one that is up to 0.1 eV per atom above the lowest, with another gap and another ranking of the magnetic orders. In our tests, r²SCAN's volumes for metals with moments on uranium, plutonium or americium ran from 6% too small to 15% too large.", "The ground state's moments on neptunium are the spins alone, without the orbital moments that spin–orbit coupling brings. The real moments on neptunium, and their order, may be quite different, and in many such metals they vanish.", "DFT can miss strong correlation in the 5f bands of neptunium, so the real states at the Fermi level may be quite different.", "r²SCAN can give a metal moments that are too large, or that the real one lacks, and can choose the wrong order."], "caution": "The crystal's structure or ground state is in some doubt; see the notes after the results.", "values": {"band_gap_eV": 0.87, "gap_type": "between opposite spins", "least_direct_gap_eV": 1.11, "band_gap_with_spin_orbit_eV": null}, "structure": {"cell": {"a": 4.309, "c": 22.146}, "sites": [["Ba", "2a", 0, 0, 0], ["Ba", "4e", 0, 0, 0.1862], ["Np", "4e", 0, 0, 0.403], ["N", "4e", 0, 0, 0.3136], ["N", "8g", 0, 0.5, 0.0896]], "relaxed_in": "r²SCAN", "starting_structure": "a calculated one from the Alexandria database"}, "ground_state": {"method": "r²SCAN", "program": "dft", "energy_above_hull_meV_per_atom": 65, "band_gap_eV": 0.0, "band_gap_with_spin_orbit_eV": 0.0, "magnetic_order": "ferrimagnetic"}, "notes_on_the_results": {"notes": ["The valence top is in the majority spin, and the conduction bottom in the other.", "The structure was relaxed as a metal's, since r²SCAN leaves it no gap.", "The remaining notes are on the crystal's structure and ground state.", "In its magnetic order, a distortion shifts atoms by up to 0.02 Å, which is averaged out in the structure that is given."]}, "run_times": {"this_property": ["HSE06 single point with band energies (22 atoms, 60 k-points, bands at 9 k-points, spin-polarised): 24 min on 32 vCPUs (Intel Xeon).", "PBEsol+U single point, 4 runs (22 atoms, 9 k-points, spin-polarised): 32 to 49 s each on 4 vCPUs (Intel Xeon), summing to 2.9 min.", "PBEsol+U search for the lowest filling of the orbitals (22 atoms, 9 k-points, spin-polarised, light settings): 3.3 min on 4 vCPUs (Intel Xeon).", "HSE06 single point (22 atoms, 60 k-points, spin-polarised): 9.2 min on 32 vCPUs (Intel Xeon).", "Together these used 18 vCPU-hours."]}}